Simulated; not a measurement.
{"formula": "Ag2VI3O11", "space_group": "Pbca", "property": "relaxed structure and ground state", "method": {"name": "PBE+U (U = 2.4 eV on V)", "program": "dft", "in_general": "The crystal is relaxed with density functional theory in a plane-wave PAW code, using PBE+U, with spin. That is PBE, a GGA functional, with Dudarev's U of 2.4 eV on V, 2.8 eV on Cr, 3.9 eV on Mn, 3.5 eV on Fe, 3.32 eV on Co, 6.2 eV on Ni, 4.38 eV on Mo and 6.2 eV on W. DFT starts from a learned potential's guess (PET-MAD or PET-OMat) where that lies near the starting structure, and from the starting structure too where the guess goes far. A few collinear magnetic orders are tried wherever a moment survives, and the relaxation keeps the starting symmetry unless such an order, or an order of the orbitals, lowers it. All this is at 0 K, for perfectly ordered crystals, without zero-point energy, spin–orbit coupling or long-range dispersion forces. Each U acts on the metal's d orbitals, made orthogonal to its neighbours' orbitals. The values are those that Wang et al. use (2021, Sci. Rep. 11, 15496), but we refitted V's, Cr's and Fe's to measured enthalpies, since theirs act on other orbitals and are too strong on these. With a U the d electrons can settle in several states. So where a magnetic ion's electrons have a choice of orbitals, or a magnet has little or no gap, the DFT code searches for the lowest state within the cell. Where its orbitals have less symmetry than the crystal, the atoms are free to follow.", "caveats": ["The reference energies of O₂, F₂, Cl₂ and each metal with a U, and most values of U, were fitted to measured formation enthalpies, which may have included this crystal's."]}, "values": {"volume_Å3_per_atom": 15.36, "density_g_per_cm3": 5.24, "formation_energy_eV_per_atom": -0.925, "band_gap_eV": 1.12, "least_direct_gap_eV": 1.16, "magnetic_order": "none"}, "structure": {"cell": {"a": 7.188, "b": 35.715, "c": 8.135}, "sites": [["Ag", "8c", 0.0521, 0.0823, 0.2187], ["Ag", "8c", 0.0554, 0.2399, 0.7866], ["V", "8c", 0.0434, 0.582, 0.7802], ["I", "8c", 0.1769, 0.6838, 0.042], ["I", "8c", 0.1881, 0.6477, 0.5296], ["I", "8c", 0.2461, 0.0079, 0.011], ["O", "8c", 0.0179, 0.1181, 0.8815], ["O", "8c", 0.036, 0.6857, 0.4664], ["O", "8c", 0.052, 0.5325, 0.9083], ["O", "8c", 0.0473, 0.0363, 0.9409], ["O", "8c", 0.0813, 0.1868, 0.4273], ["O", "8c", 0.0735, 0.6089, 0.9386], ["O", "8c", 0.1845, 0.6932, 0.8188], ["O", "8c", 0.1966, 0.6207, 0.3352], ["O", "8c", 0.2369, 0.531, 0.2143], ["O", "8c", 0.2169, 0.7317, 0.1158], ["O", "8c", 0.2338, 0.0746, 0.7024]], "relaxed_in": "PBE+U (U = 2.4 eV on V)", "starting_structure": "a measured one from the Crystallography Open Database", "before_relaxation": {"space_group": "Pbca", "cell": {"a": 7.172, "b": 35.245, "c": 7.776}, "sites": [["Ag", "8c", 0.0529, 0.0834, 0.2249], ["Ag", "8c", 0.0536, 0.2385, 0.7829], ["V", "8c", 0.0485, 0.5805, 0.7778], ["I", "8c", 0.1777, 0.6847, 0.0531], ["I", "8c", 0.1871, 0.6484, 0.5332], ["I", "8c", 0.2482, 0.0076, 0.0165], ["O", "8c", 0.0179, 0.1196, 0.8801], ["O", "8c", 0.0458, 0.6867, 0.4612], ["O", "8c", 0.0545, 0.5301, 0.9022], ["O", "8c", 0.0561, 0.0369, 0.9447], ["O", "8c", 0.0747, 0.1869, 0.4173], ["O", "8c", 0.0835, 0.6055, 0.947], ["O", "8c", 0.1813, 0.6896, 0.8229], ["O", "8c", 0.202, 0.6213, 0.3351], ["O", "8c", 0.2211, 0.5312, 0.2225], ["O", "8c", 0.2207, 0.7336, 0.1053], ["O", "8c", 0.2348, 0.0738, 0.6925]]}}, "measured": ["The calculation began from the structure of COD 7024504 (Sun et al., Dalton transactions (Cambridge, England : 2003), 2010, doi:10.1039/b917907k)."], "notes_on_the_results": {"notes": ["Relaxed Ag₂VI₃O₁₁: space group Pbca, 136 atoms in the primitive cell, 15.36 Å³ per atom, 5.24 g/cm³", "Neighbours: Ag1 has 5 O (3 at 2.30 to 2.46 and 2 at 2.79 to 2.82 Å) [2 more O at 3.04 to 3.08 Å]. Ag2 has 6 O (4 at 2.34 to 2.55 and 2 at 2.87 Å) [1 more O at 3.15 Å]. V has 6 O (5 at 1.62 to 2.05 and 1 at 2.52 Å) [VO₆ octahedron, uneven bonds, angles 73 to 105°]. I1 and I3 have 3 O at 1.83 to 1.89 Å [IO₃ trigonal pyramid]. I2 has 4 O (3 at 1.82 to 1.96 and 1 at 2.32 Å). O1 and O3 have 1 V at 1.89 to 2.05 Å and 1 I at 1.89 to 1.96 Å (V–O–I 117 to 130°). O2 has 1 I at 1.82 Å and 1 Ag at 2.87 Å (I–O–Ag 116°). O4 has 1 I at 1.84 Å, 1 V at 2.52 Å and 1 Ag at 2.79 Å. O5 has 2 I at 1.88 and 2.32 Å (129° apart) and 1 Ag at 2.87 Å. O6 has 1 V at 1.62 Å. O7, O8 and O10 have 1 I at 1.83 to 1.85 Å and 2 Ag at 2.30 to 2.55 Å. O9 has 1 I at 1.85 Å and 2 Ag at 2.38 and 2.82 Å. O11 has 2 V at 1.74 and 2.02 Å (150° apart). The shortest V–V distance is 3.63 Å and Ag–Ag 3.63 Å.", "The strongest bonds, judged by their lengths, form layers, and the shortest contact between those is I–O at 2.66 Å.", "DFT ends in this structure both from the starting structure and from a learned potential's guess.", "Formation energy: −0.925 eV per atom, from fcc Ag (space group Fm-3m), V's fitted energy, solid I₂ (space group Cmce) and O₂'s fitted energy.", "Magnetism: no moments. No lower state came from starting with parallel or opposed spins.", "Occupations of the d shells' natural orbitals, out of 1 for each spin, with U = 2.4 eV on V: V, 0.38, 0.35, 0.32, 0.30, 0.25 in both spins.", "Band gap (PBE+U): 1.12 eV, indirect, from Γ to a point near k = (0.28, 0, 0). At their nearest, the two edges' k-points lie 0.25 Å⁻¹ apart. The least direct gap is 1.16 eV, at a point near k = (0.22, 0.33, 0). Here k is in the reciprocal axes of the conventional cell."]}, "run_times": {"this_calculation": ["The learned potential PET-OMat, first guess at the structure, which DFT may not use (136 atoms): 37 s on 4 vCPUs (AMD EPYC).", "PBE+U single point, 4 runs (136 atoms): from 27 s (9 k-points, light settings) to 2.1 min (9 k-points, spin-polarised, light settings) on 16 vCPUs (AMD EPYC), summing to 5.8 min.", "PBE+U relaxation, 3 runs (136 atoms): from 2.5 min (9 k-points, 12 steps) to 5.3 min (18 k-points, 13 steps) on 16 vCPUs, summing to 12 min.", "PBE+U single point with band energies, 2 runs (136 atoms, 24 k-points): 2.5 min (bands at 28 k-points) and 3.5 min (bands at 37 k-points) on 16 vCPUs (AMD EPYC).", "Together these used 6.4 vCPU-hours."]}}